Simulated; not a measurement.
{"formula": "Cs2W3O9(TeO3)", "space_group": "P6_3", "property": "the elastic constants, and the bulk, shear and Young's moduli, in a hybrid", "method": {"name": "small strains in a hybrid, starting from the crystal as relaxed in r²SCANh", "program": "dft", "run_in": "r²SCANh", "as_run": ["The DFT code strained the relaxed crystal in r²SCANh. Its stresses are corrected for a coarse k-mesh by runs of r²SCAN."], "by_quantity": ["bulk modulus: r²SCANh, Hill's mean"], "in_general": "The crystal is strained slightly along each independent direction, in the hybrid that relaxed it and its own magnetic order. Each cell's atoms are relaxed on a coarse k-mesh, and r²SCAN's change of stress on a fine one corrects for that, except in a magnetic or correlated insulator, or where a strain nearly closes r²SCAN's gap. The moduli are Hill's means at 0 K. The DFT code relaxes the crystal and each strained cell's atoms, and gives the stresses. Our own scripts combine them and fit the constants."}, "notes": ["The DFT code strained the relaxed crystal in r²SCANh. Its stresses are corrected for a coarse k-mesh by runs of r²SCAN."], "caution": "Some of these results are doubtful; see the notes after them.", "values": {"bulk_modulus_in_GPa": 58, "shear_modulus_in_GPa": 29, "Young's_modulus_in_GPa": 75}, "structure": {"cell": {"a": 7.319, "c": 12.551}, "sites": [["Cs", "2b", "1/3", "2/3", 0], ["Cs", "2b", "1/3", "2/3", 0.3615], ["W", "6c", 0.1465, 0.3382, 0.6668], ["Te", "2a", 0, 0, 0.4321], ["O", "6c", 0.09, 0.5482, 0.6302], ["O", "6c", 0.1218, 0.2481, 0.1748], ["O", "6c", 0.1271, 0.8665, 0.5032], ["O", "6c", 0.1927, 0.3864, 0.8022]], "relaxed_in": "r²SCANh", "starting_structure": "a measured one from the Crystallography Open Database"}, "notes_on_the_results": {"notes": ["Elastic constants in GPa (atoms relaxed under strains of about 1%, x along a and y in the plane of a and b): C₁₁ = 158, C₁₂ = 67.4, C₁₃ = 29.9, C₃₃ = 50.1, C₄₄ = 19.4.", "A polycrystal, by Hill's mean: bulk modulus 57.5 GPa, shear modulus 29.4 GPa, Young's modulus 75.4 GPa, Poisson's ratio 0.28. The crystal is so anisotropic that the mean is only a rough guide, since Reuss's and Voigt's bounds put the bulk modulus between 46.1 and 68.9 GPa.", "Held at the hybrid's lattice and not its own, and with its atoms relaxed, r²SCAN gives a bulk modulus of 59.0 GPa and a shear modulus of 30.9 GPa."]}, "run_times": {"this_calculation": ["r²SCAN relaxation in a fixed cell for the elastic constants, 5 runs (36 atoms, 48 k-points): from 31 s (6 steps) to 2.8 min (8 steps) on 16 vCPUs, summing to 6.8 min.", "r²SCANh relaxation in a fixed cell for the elastic constants, 4 runs (36 atoms, 4 k-points): from 17 s (5 steps) to 22 s (6 steps) on 16 vCPUs (AMD EPYC), summing to 82 s.", "r²SCAN single point for the elastic constants, 6 runs (36 atoms): from 19 s (4 k-points) to 63 s (48 k-points) on 4 vCPUs (Intel Xeon), summing to 3.6 min.", "r²SCAN single point for the elastic constants, 2 runs (36 atoms, 48 k-points): 23 to 69 s each on 16 vCPUs.", "Together these used 2.8 vCPU-hours."]}}